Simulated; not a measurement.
{"material": "ZnSe₀.₇₅Te₀.₂₅/In₀.₅₆₂₅Ga₀.₄₃₇₅As₀.₃₇₅P₀.₆₂₅ on Ge(110)", "family": "junctions between semiconductors of different families", "design": {"substrate": "Ge", "face": "110", "first": "ZnSe0.75Te0.25", "second": "In0.5625Ga0.4375As0.375P0.625"}, "junction": "ZnSe₀.₇₅Te₀.₂₅/In₀.₅₆₂₅Ga₀.₄₃₇₅As₀.₃₇₅P₀.₆₂₅ on Ge(110)", "substrate": "Ge", "face": "110", "method": "VASP. Each layer is strained to the substrate's lattice and relaxed in r²SCAN+rVV10. Its band edges are HSE06's, plus the shift that spin–orbit coupling gives the valence edge in r²SCAN. A superlattice of the two, relaxed in r²SCAN, lines them up. An alloy's conduction edge is the centre of its lowest unfolded valley. Its valence edge comes from the centre of its cell's three top levels, split again by the standard three-band formula, with its parents' calculated splitting under this strain and the cell's own strength of spin–orbit coupling.", "check_against_measurements": {"summary": "Against 14 measured junctions between families, the barrier for holes missed by 0.38 eV on average and by up to 0.75. Ten have germanium or its tin alloy as one side, six of them from one laboratory, and all ten steps came out too large in size. Only two join a III–V to a II–VI, and both came out about 0.2 eV too small. The other two, with silicon and copper chloride, came out 0.6 eV too small, and silicon-rich layers were left out of these rules after that was seen. Ten were measured on (001), where the offset depends on the interface's make-up, and all were calculated on (110). Barriers for electrons missed by 0.34 on average, their changes were no better than predicting none, and the gaps weren't scored.", "properties": {"barrier for holes": {"bar": "missed, with values 0.38 eV off on average against a bar of 0.34, though its error in a change is 0.17 where predicting no change has 0.49", "least_change_taken_as_resolved": "0.65 eV"}}, "failed": {"barrier for electrons": "an error in a change of 0.34 eV, against a bar of 0.17 and 0.33 for predicting no change"}}, "limits": "The atoms are at rest and the interfaces abrupt. Each layer is taken as coherent and uniform, whether or not it could be grown so. This method's gaps are mostly too small, by up to about 0.3 eV in cubic III–V compounds, 0.5 in cubic II–VI ones and 0.9 in ZnO, so it can close a narrow gap that is really open. Real interfaces between families mix and dope each other, which is left out. Against the centre of the top levels in cells of 256 atoms, in r²SCAN without spin–orbit coupling, an alloy's valence edge was mostly within 0.04 eV, but up to 0.12 too low in alloys of very unlike anions, whose highest, partly localised level lay up to 0.18 above it. The small cell also mixes the valleys, so the conduction edge can lie 0.3 eV above the cell's lowest level, and is then uncertain by about 0.1.", "definition": "A barrier is the step in energy that a carrier meets in passing from the first layer into the second, as the mean of the superlattice's two interfaces. For electrons it is the second layer's conduction edge less the first's, and for holes the first layer's valence edge less the second's.", "barriers_eV": {"HSE06": {"electrons": -0.24, "holes": -0.438}, "HSE06 with spin–orbit coupling": {"electrons": -0.24, "holes": -0.331}}, "alignment_as_calculated": "of type I, with both carriers in the second layer, though its smaller barrier is near enough to zero for the method's error to change the type", "first_layer": {"material": "ZnSe0.75Te0.25", "cell": "one special quasirandom structure of 32 atoms", "unstrained_a_by_Vegards_law_A": 5.757, "mean_strain_in_plane_percent": -1.86, "strain_along_growth_axis_percent": 1.53, "mean_tensile_stress_in_plane_GPa": -2.2, "mean_bond_lengths_A": {"Zn–Se": 2.443, "Zn–Te": 2.58}, "band_gap_eV": {"HSE06": 2.105, "HSE06 with spin–orbit coupling": 1.953}, "HSE06_valleys_above_conduction_edge_eV": {"Γ": [0.0], "L": [1.19, 1.19, 0.88, 0.88], "X": [1.23, 1.23, 0.99], "Δ": [1.32, 1.33, 1.1]}, "splitting_of_top_two_valence_bands_from_its_parents_under_this_strain_eV": 0.122, "small_cells_own_highest_level_above_the_valence_edge_eV": 0.093, "structure_before_relaxing": {"cell_A": [[7.99, 0.0, 0.0], [0.0, 11.3, 0.0], [0.0, 0.0, 8.234]], "symbols": ["Zn", "Se", "Zn", "Se", "Zn", "Se", "Zn", "Se", "Zn", "Se", "Zn", "Se", "Zn", "Te", "Zn", "Se", "Zn", "Se", "Zn", "Se", "Zn", "Te", "Zn", "Te", "Zn", "Se", "Zn", "Se", "Zn", "Te", "Zn", "Se"], "positions_A": [[0.0, 0.0, 1.029], [0.0, 1.412, 3.088], [1.998, 2.825, 3.088], [1.998, 4.238, 1.029], [0.0, 0.0, 5.146], [0.0, 1.412, 7.205], [1.998, 2.825, 7.205], [1.998, 4.238, 5.146], [0.0, 5.65, 1.029], [0.0, 7.062, 3.088], [1.998, 8.475, 3.088], [1.998, 9.888, 1.029], [0.0, 5.65, 5.146], [0.0, 7.062, 7.205], [1.998, 8.475, 7.205], [1.998, 9.888, 5.146], [3.995, 0.0, 1.029], [3.995, 1.412, 3.088], [5.993, 2.825, 3.088], [5.993, 4.238, 1.029], [3.995, 0.0, 5.146], [3.995, 1.412, 7.205], [5.993, 2.825, 7.205], [5.993, 4.238, 5.146], [3.995, 5.65, 1.029], [3.995, 7.062, 3.088], [5.993, 8.475, 3.088], [5.993, 9.888, 1.029], [3.995, 5.65, 5.146], [3.995, 7.062, 7.205], [5.993, 8.475, 7.205], [5.993, 9.888, 5.146]]}, "structure_after_relaxing": {"cell_A": [[7.99, 0.0, 0.0], [0.0, 11.3, 0.0], [0.0, 0.0, 8.267]], "symbols": ["Zn", "Se", "Zn", "Se", "Zn", "Se", "Zn", "Se", "Zn", "Se", "Zn", "Se", "Zn", "Te", "Zn", "Se", "Zn", "Se", "Zn", "Se", "Zn", "Te", "Zn", "Te", "Zn", "Se", "Zn", "Se", "Zn", "Te", "Zn", "Se"], "positions_A": [[0.013, 0.017, 1.051], [0.022, 1.365, 3.084], [1.991, 2.794, 3.099], [1.982, 4.189, 1.083], [0.001, 0.042, 5.147], [0.021, 1.361, 7.249], [1.91, 2.909, 7.243], [1.982, 4.185, 5.126], [0.005, 5.607, 1.136], [0.011, 7.076, 3.078], [1.985, 8.486, 3.088], [1.978, 9.894, 1.089], [0.092, 5.699, 5.064], [0.013, 7.073, 7.252], [1.998, 8.692, 7.243], [1.978, 9.899, 5.111], [3.983, -0.061, 1.133], [3.976, 1.374, 3.083], [6.001, 2.71, 3.012], [6.003, 4.198, 1.084], [3.997, -0.04, 5.06], [3.978, 1.363, 7.244], [6.084, 2.835, 7.33], [6.008, 4.189, 5.126], [3.985, 5.592, 1.124], [3.981, 7.075, 3.081], [6.004, 8.47, 3.098], [6.011, 9.897, 1.085], [3.904, 5.671, 5.074], [3.982, 7.071, 7.249], [5.992, 8.669, 7.229], [6.014, 9.9, 5.11]]}}, "second_layer": {"material": "In0.5625Ga0.4375As0.375P0.625", "cell": "one special quasirandom structure of 32 atoms", "unstrained_a_by_Vegards_law_A": 5.766, "mean_strain_in_plane_percent": -2.01, "strain_along_growth_axis_percent": 1.34, "mean_tensile_stress_in_plane_GPa": -2.9, "mean_bond_lengths_A": {"Ga–As": 2.44, "Ga–P": 2.363, "In–As": 2.58, "In–P": 2.524}, "band_gap_eV": {"HSE06": 1.427, "HSE06 with spin–orbit coupling": 1.382}, "HSE06_valleys_above_conduction_edge_eV": {"Γ": [0.0], "L": [0.63, 0.65, 0.33, 0.32], "X": [0.64, 0.64, 0.33], "Δ": [0.69, 0.68, 0.37]}, "splitting_of_top_two_valence_bands_from_its_parents_under_this_strain_eV": 0.103, "small_cells_own_highest_level_above_the_valence_edge_eV": 0.052, "structure_before_relaxing": {"cell_A": [[7.99, 0.0, 0.0], [0.0, 11.3, 0.0], [0.0, 0.0, 8.254]], "symbols": ["In", "As", "In", "P", "In", "P", "In", "P", "In", "As", "Ga", "As", "Ga", "As", "In", "P", "In", "P", "Ga", "P", "Ga", "P", "In", "P", "Ga", "As", "Ga", "As", "Ga", "P", "In", "P"], "positions_A": [[0.0, 0.0, 1.032], [0.0, 1.412, 3.095], [1.998, 2.825, 3.095], [1.998, 4.238, 1.032], [0.0, 0.0, 5.159], [0.0, 1.412, 7.223], [1.998, 2.825, 7.223], [1.998, 4.238, 5.159], [0.0, 5.65, 1.032], [0.0, 7.062, 3.095], [1.998, 8.475, 3.095], [1.998, 9.888, 1.032], [0.0, 5.65, 5.159], [0.0, 7.062, 7.223], [1.998, 8.475, 7.223], [1.998, 9.888, 5.159], [3.995, 0.0, 1.032], [3.995, 1.412, 3.095], [5.993, 2.825, 3.095], [5.993, 4.238, 1.032], [3.995, 0.0, 5.159], [3.995, 1.412, 7.223], [5.993, 2.825, 7.223], [5.993, 4.238, 5.159], [3.995, 5.65, 1.032], [3.995, 7.062, 3.095], [5.993, 8.475, 3.095], [5.993, 9.888, 1.032], [3.995, 5.65, 5.159], [3.995, 7.062, 7.223], [5.993, 8.475, 7.223], [5.993, 9.888, 5.159]]}, "structure_after_relaxing": {"cell_A": [[7.99, 0.0, 0.0], [0.0, 11.3, 0.0], [0.0, 0.0, 8.264]], "symbols": ["In", "As", "In", "P", "In", "P", "In", "P", "In", "As", "Ga", "As", "Ga", "As", "In", "P", "In", "P", "Ga", "P", "Ga", "P", "In", "P", "Ga", "As", "Ga", "As", "Ga", "P", "In", "P"], "positions_A": [[-0.015, 0.042, 1.038], [-0.101, 1.569, 3.113], [2.08, 2.931, 3.133], [2.11, 4.283, 1.02], [-0.01, -0.029, 5.148], [-0.0, 1.419, 7.209], [2.039, 2.875, 7.179], [2.006, 4.392, 5.162], [-0.025, 5.63, 1.098], [0.003, 7.138, 3.231], [2.046, 8.478, 3.181], [2.017, 9.776, 1.126], [-0.021, 5.607, 5.117], [-0.009, 6.939, 7.121], [2.088, 8.433, 7.151], [2.123, 9.901, 5.065], [4.017, 0.092, 1.076], [4.091, 1.443, 3.225], [5.897, 2.934, 3.146], [5.867, 4.2, 1.133], [4.017, 0.007, 5.108], [4.0, 1.3, 7.097], [5.955, 2.885, 7.19], [5.972, 4.313, 5.07], [4.009, 5.64, 1.03], [3.993, 7.01, 3.117], [5.947, 8.464, 3.185], [5.979, 9.743, 1.122], [4.006, 5.641, 5.177], [4.015, 6.827, 7.227], [5.912, 8.441, 7.15], [5.876, 9.875, 5.072]]}}, "superlattice_before_relaxing": {"cell_A": [[7.99, 0.0, 0.0], [0.0, 11.3, 0.0], [0.0, 0.0, 33.06]], "symbols": ["Zn", "Se", "Zn", "Se", "Zn", "Se", "Zn", "Se", "Zn", "Se", "Zn", "Se", "Zn", "Te", "Zn", "Se", "Zn", "Se", "Zn", "Se", "Zn", "Te", "Zn", "Te", "Zn", "Se", "Zn", "Se", "Zn", "Te", "Zn", "Se", "Zn", "Se", "Zn", "Se", "Zn", "Se", "Zn", "Se", "Zn", "Se", "Zn", "Se", "Zn", "Te", "Zn", "Se", "Zn", "Se", "Zn", "Se", "Zn", "Te", "Zn", "Te", "Zn", "Se", "Zn", "Se", "Zn", "Te", "Zn", "Se", "In", "As", "In", "P", "In", "P", "In", "P", "In", "As", "Ga", "As", "Ga", "As", "In", "P", "In", "P", "Ga", "P", "Ga", "P", "In", "P", "Ga", "As", "Ga", "As", "Ga", "P", "In", "P", "In", "As", "In", "P", "In", "P", "In", "P", "In", "As", "Ga", "As", "Ga", "As", "In", "P", "In", "P", "Ga", "P", "Ga", "P", "In", "P", "Ga", "As", "Ga", "As", "Ga", "P", "In", "P"], "positions_A": [[0.013, 0.017, 1.051], [0.022, 1.365, 3.084], [1.991, 2.794, 3.099], [1.982, 4.189, 1.083], [0.001, 0.042, 5.147], [0.021, 1.361, 7.249], [1.91, 2.909, 7.243], [1.982, 4.185, 5.126], [0.005, 5.607, 1.136], [0.011, 7.076, 3.078], [1.985, 8.486, 3.088], [1.978, 9.894, 1.089], [0.092, 5.699, 5.064], [0.013, 7.073, 7.252], [1.998, 8.692, 7.243], [1.978, 9.899, 5.111], [3.983, 11.239, 1.133], [3.976, 1.374, 3.083], [6.001, 2.71, 3.012], [6.003, 4.198, 1.084], [3.997, 11.26, 5.06], [3.978, 1.363, 7.244], [6.084, 2.835, 7.33], [6.008, 4.189, 5.126], [3.985, 5.592, 1.124], [3.981, 7.075, 3.081], [6.004, 8.47, 3.098], [6.011, 9.897, 1.085], [3.904, 5.671, 5.074], [3.982, 7.071, 7.249], [5.992, 8.669, 7.229], [6.014, 9.9, 5.11], [0.013, 0.017, 9.317], [0.022, 1.365, 11.351], [1.991, 2.794, 11.366], [1.982, 4.189, 9.349], [0.001, 0.042, 13.414], [0.021, 1.361, 15.515], [1.91, 2.909, 15.51], [1.982, 4.185, 13.392], [0.005, 5.607, 9.402], [0.011, 7.076, 11.344], [1.985, 8.486, 11.354], [1.978, 9.894, 9.356], [0.092, 5.699, 13.331], [0.013, 7.073, 15.519], [1.998, 8.692, 15.509], [1.978, 9.899, 13.378], [3.983, 11.239, 9.399], [3.976, 1.374, 11.35], [6.001, 2.71, 11.278], [6.003, 4.198, 9.351], [3.997, 11.26, 13.327], [3.978, 1.363, 15.51], [6.084, 2.835, 15.597], [6.008, 4.189, 13.392], [3.985, 5.592, 9.391], [3.981, 7.075, 11.347], [6.004, 8.47, 11.365], [6.011, 9.897, 9.352], [3.904, 5.671, 13.34], [3.982, 7.071, 15.516], [5.992, 8.669, 15.495], [6.014, 9.9, 13.376], [7.975, 0.042, 17.571], [7.89, 1.569, 19.646], [2.08, 2.931, 19.666], [2.11, 4.283, 17.553], [7.98, 11.271, 21.681], [7.99, 1.419, 23.742], [2.039, 2.875, 23.712], [2.006, 4.392, 21.695], [7.965, 5.63, 17.631], [0.003, 7.138, 19.764], [2.046, 8.478, 19.714], [2.017, 9.776, 17.659], [7.97, 5.607, 21.65], [7.981, 6.939, 23.654], [2.088, 8.433, 23.684], [2.123, 9.901, 21.598], [4.017, 0.092, 17.609], [4.091, 1.443, 19.758], [5.897, 2.934, 19.679], [5.867, 4.2, 17.666], [4.017, 0.007, 21.641], [4.0, 1.3, 23.63], [5.955, 2.885, 23.723], [5.972, 4.313, 21.603], [4.009, 5.64, 17.563], [3.993, 7.01, 19.65], [5.947, 8.464, 19.718], [5.979, 9.743, 17.655], [4.006, 5.641, 21.71], [4.015, 6.827, 23.76], [5.912, 8.441, 23.683], [5.876, 9.875, 21.605], [7.975, 0.042, 25.835], [7.89, 1.569, 27.91], [2.08, 2.931, 27.929], [2.11, 4.283, 25.817], [7.98, 11.271, 29.944], [7.99, 1.419, 32.006], [2.039, 2.875, 31.976], [2.006, 4.392, 29.958], [7.965, 5.63, 25.895], [0.003, 7.138, 28.028], [2.046, 8.478, 27.978], [2.017, 9.776, 25.922], [7.97, 5.607, 29.914], [7.981, 6.939, 31.918], [2.088, 8.433, 31.948], [2.123, 9.901, 29.861], [4.017, 0.092, 25.873], [4.091, 1.443, 28.022], [5.897, 2.934, 27.943], [5.867, 4.2, 25.93], [4.017, 0.007, 29.905], [4.0, 1.3, 31.894], [5.955, 2.885, 31.987], [5.972, 4.313, 29.867], [4.009, 5.64, 25.826], [3.993, 7.01, 27.914], [5.947, 8.464, 27.982], [5.979, 9.743, 25.919], [4.006, 5.641, 29.973], [4.015, 6.827, 32.023], [5.912, 8.441, 31.947], [5.876, 9.875, 29.869]]}, "superlattice_after_relaxing": {"cell_A": [[7.99, 0.0, 0.0], [0.0, 11.3, 0.0], [0.0, 0.0, 33.06]], "symbols": ["Zn", "Se", "Zn", "Se", "Zn", "Se", "Zn", "Se", "Zn", "Se", "Zn", "Se", "Zn", "Te", "Zn", "Se", "Zn", "Se", "Zn", "Se", "Zn", "Te", "Zn", "Te", "Zn", "Se", "Zn", "Se", "Zn", "Te", "Zn", "Se", "Zn", "Se", "Zn", "Se", "Zn", "Se", "Zn", "Se", "Zn", "Se", "Zn", "Se", "Zn", "Te", "Zn", "Se", "Zn", "Se", "Zn", "Se", "Zn", "Te", "Zn", "Te", "Zn", "Se", "Zn", "Se", "Zn", "Te", "Zn", "Se", "In", "As", "In", "P", "In", "P", "In", "P", "In", "As", "Ga", "As", "Ga", "As", "In", "P", "In", "P", "Ga", "P", "Ga", "P", "In", "P", "Ga", "As", "Ga", "As", "Ga", "P", "In", "P", "In", "As", "In", "P", "In", "P", "In", "P", "In", "As", "Ga", "As", "Ga", "As", "In", "P", "In", "P", "Ga", "P", "Ga", "P", "In", "P", "Ga", "As", "Ga", "As", "Ga", "P", "In", "P"], "positions_A": [[0.017, 0.004, 0.993], [0.034, 1.32, 3.063], [2.009, 2.749, 3.108], [2.02, 4.208, 1.145], [0.009, 0.023, 5.133], [0.022, 1.351, 7.221], [1.92, 2.888, 7.207], [1.986, 4.166, 5.1], [0.008, 5.613, 1.035], [0.018, 7.057, 3.016], [1.999, 8.47, 3.069], [2.009, 9.867, 1.052], [0.089, 5.672, 4.999], [0.022, 7.048, 7.191], [2.017, 8.659, 7.204], [1.99, 9.884, 5.082], [3.985, 11.317, 0.884], [3.982, 1.319, 2.964], [6.005, 2.663, 2.963], [5.974, 4.207, 1.067], [4.013, 11.24, 4.972], [3.984, 1.339, 7.174], [6.082, 2.824, 7.307], [6.011, 4.152, 5.075], [3.988, 5.676, 0.969], [3.985, 7.053, 3.021], [6.0, 8.442, 3.096], [5.987, 9.889, 1.105], [3.913, 5.643, 5.011], [3.993, 7.034, 7.203], [5.996, 8.637, 7.201], [6.024, 9.878, 5.09], [0.02, -0.008, 9.27], [0.025, 1.335, 11.304], [1.995, 2.761, 11.312], [1.991, 4.171, 9.307], [0.006, 0.03, 13.373], [0.015, 1.47, 15.406], [1.936, 3.017, 15.527], [1.987, 4.156, 13.318], [0.013, 5.59, 9.341], [0.014, 7.065, 11.281], [1.989, 8.478, 11.336], [1.987, 9.869, 9.318], [0.089, 5.642, 13.229], [0.017, 7.09, 15.372], [2.029, 8.689, 15.535], [1.985, 9.878, 13.372], [3.989, 11.223, 9.339], [3.982, 1.346, 11.301], [6.006, 2.688, 11.271], [6.009, 4.178, 9.335], [3.998, 11.239, 13.285], [3.977, 1.408, 15.441], [6.054, 2.934, 15.732], [6.008, 4.149, 13.399], [3.992, 5.579, 9.364], [3.987, 7.066, 11.322], [6.008, 8.463, 11.331], [6.016, 9.877, 9.312], [3.909, 5.619, 13.283], [3.984, 7.006, 15.481], [5.963, 8.645, 15.456], [6.013, 9.888, 13.342], [7.967, 0.049, 17.649], [7.882, 1.609, 19.687], [2.068, 2.972, 19.648], [2.072, 4.269, 17.49], [7.976, 11.288, 21.709], [7.985, 1.433, 23.777], [2.029, 2.896, 23.739], [2.005, 4.411, 21.711], [7.965, 5.626, 17.762], [-0.003, 7.175, 19.842], [2.031, 8.511, 19.725], [1.996, 9.79, 17.661], [7.971, 5.63, 21.716], [7.977, 6.966, 23.713], [2.077, 8.465, 23.715], [2.121, 9.924, 21.624], [4.023, 0.015, 17.861], [4.088, 1.506, 19.872], [5.903, 2.983, 19.731], [5.89, 4.188, 17.696], [4.01, 0.037, 21.721], [3.994, 1.322, 23.703], [5.952, 2.901, 23.761], [5.969, 4.348, 21.659], [3.993, 5.569, 17.722], [3.987, 7.041, 19.712], [5.95, 8.503, 19.697], [5.995, 9.73, 17.593], [3.999, 5.675, 21.767], [4.006, 6.863, 23.805], [5.91, 8.471, 23.704], [5.865, 9.897, 21.614], [7.969, 0.07, 25.884], [7.883, 1.599, 27.963], [2.074, 2.964, 27.977], [2.105, 4.302, 25.852], [7.973, 11.3, 30.003], [7.987, 1.32, 32.149], [2.012, 2.775, 31.959], [2.001, 4.409, 30.034], [7.963, 5.652, 25.951], [0.001, 7.145, 28.094], [2.038, 8.492, 27.999], [2.008, 9.8, 25.955], [7.967, 5.644, 30.013], [7.98, 6.902, 32.073], [2.048, 8.416, 31.884], [2.111, 9.936, 29.861], [4.012, 0.108, 25.935], [4.087, 1.472, 28.07], [5.891, 2.967, 27.961], [5.862, 4.228, 25.955], [4.014, 0.031, 29.95], [3.999, 1.245, 31.971], [5.98, 2.777, 31.886], [5.97, 4.34, 29.888], [4.002, 5.664, 25.859], [3.985, 7.023, 27.944], [5.945, 8.474, 28.014], [5.977, 9.761, 25.954], [4.002, 5.679, 30.02], [4.002, 6.88, 32.041], [5.939, 8.434, 31.949], [5.877, 9.895, 29.895]]}, "run_times": ["r²SCAN+rVV10 relaxation of a strained layer in VASP, 2 runs (32 atoms): 2,249 to 2,715 s each on 16 vCPUs (AMD EPYC).", "r²SCAN and HSE06 levels of a strained layer in VASP, 2 runs (32 atoms): 1,885 to 1,901 s each on 16 vCPUs (AMD EPYC).", "r²SCAN levels of a strained layer, without and with spin–orbit coupling, in VASP, 2 runs (32 atoms): 927 to 1,042 s each on 16 vCPUs (AMD EPYC).", "r²SCAN relaxation of the superlattice in VASP (128 atoms): 3,629 s on 60 vCPUs (AMD EPYC)."]}